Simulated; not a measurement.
{"material": "ZrIr₃ on AlSb(001)", "family": "metallic compounds on III–V and II–VI semiconductors", "design": {"semiconductor": "AlSb", "face": "(001)", "contact": "ZrIr3"}, "name": "ZrIr₃ on AlSb(001)", "semiconductor": "AlSb", "semiconductor_face": "(001)", "contact": "ZrIr3", "contact_structure": "relaxed from COD 1523584", "contact_space_group": "Pm-3m", "spin": "none, so any magnetic order is left out", "terminating_element": null, "segregated_element": null, "method": "Periodic cells of alternating semiconductor and contact, each with two interfaces and its own orientation of the contact, which takes the strain. The learned potential PET-MAD chose each cell's endings and arrangement. Our DFT code then relaxed all but the semiconductor's middle in r²SCAN (PAW, 480 eV). A barrier joins r²SCAN's Fermi level to the bulk's HSE06 band edges through the electrostatic potential in that middle, with spin–orbit coupling in the valence edge. It and the interface energy are means of the cell's two interfaces. The interface energy is against the bulk semiconductor and the strained contact, whose strain energy is the learned potential's, at the chemical potentials given, which are in the middle of any range that is left free, and against the pure element for any added atoms. That with no reservoir has each cell at the potentials that favour it least, of those that the two crystals allow. A relaxation has settled once its forces are under 0.12 eV/Å and the next step promises under 0.03 eV, or once they are under 0.35 eV/Å and two steps have gained under 0.03 eV.", "check_against_measurements": {"summary": "This method failed its comparison with measurements on such contacts. Against 47 published barriers of cleanly laid contacts on III–V crystals, nearly all pure metals and two on an antimony-covered face, it was 0.30 eV off (root mean square), and 0.19 eV too low on average. The difference between two contacts on one crystal was 0.22 eV off, which is worse than the 0.17 eV of predicting none, though the difference between two semiconductors under one metal did beat that. These compounds, the ordered alloys and interface energies are unchecked. So these values are this method's, and aren't known to be a real contact's.", "properties": {}}, "notes": ["with one cell, the barrier is that of the arrangement found, and another search could give a different one", "every interface is clean and at 0 K; the search lets the outer 3 to 4 Å of each crystal mix, which for a reactive metal can take up most or all of the contact, as that may be only 11 Å thick", "the search is short and can miss the lowest arrangement, and the barriers have no image lowering or band bending", "the k-mesh is shifted to leave out the zone's centre, so states at a band's very edge aren't sampled; a negative barrier means that the Fermi level lies in the band, and its size is rough", "VASP supplied the band edges' small steps from the k-mesh to the true extrema, and the spin–orbit shift"], "electron_barrier_eV": 0.89, "hole_barrier_eV": 0.68, "hse06_band_gap_eV": 1.57, "interface_energy_J_per_m2": 0.8, "interface_energy_with_no_reservoir_J_per_m2": 1.28, "values_are": "means over the cells", "cells_without_a_result": 0, "barrier_standard_error_eV": 0.14, "barrier_standard_error_is": "from the 0.14 eV by which such a contact's cells usually scatter", "chemical_potentials_against_the_elements_eV": {"Al": -0.27, "Sb": -0.27, "Zr": -1.61, "Ir": -0.54}, "cells": [{"contact_face": "(100)", "contact_strains_percent": [-1.2, -1.2], "area_angstrom2": 76.4, "formula": "Al34Ir52Sb35Zr20", "electron_barrier_eV": 0.89, "hole_barrier_eV": 0.68, "interface_energy_J_per_m2": 0.8, "k_mesh": [4, 4, 1], "largest_force_eV_per_angstrom": 0.094, "relaxation_settled": true, "thickest_mixed_layer_angstrom": 0.2, "contact_atoms": 72, "contact_atoms_over_3.6_angstrom_from_the_semiconductors": 50, "structure_from_the_learned_potential": {"lattice_angstrom": [[8.74, 0.0, 0.0], [0.0, 8.74, 0.0], [0.574, 2.067, 39.95]], "species": ["Ir", "Ir", "Ir", "Ir", "Ir", "Ir", "Ir", "Ir", "Ir", "Ir", "Zr", "Zr", "Zr", "Zr", "Ir", "Zr", "Ir", "Ir", "Ir", "Ir", "Al", "Al", "Al", "Sb", "Ir", "Ir", "Sb", "Sb", "Sb", "Al", "Sb", "Sb", "Sb", "Sb", "Al", "Al", "Al", "Al", "Sb", "Sb", "Sb", "Sb", "Al", "Al", "Al", "Al", "Sb", "Sb", "Sb", "Sb", "Al", "Al", "Al", "Al", "Sb", "Sb", "Sb", "Sb", "Al", "Al", "Al", "Al", "Sb", "Sb", "Sb", "Sb", "Al", "Al", "Al", "Al", "Sb", "Sb", "Sb", "Sb", "Al", "Al", "Al", "Al", "Sb", "Sb", "Sb", "Sb", "Al", "Al", "Sb", "Sb", "Sb", "Al", "Al", "Al", "Al", "Ir", "Ir", "Ir", "Ir", "Zr", "Zr", "Zr", "Zr", "Zr", "Ir", "Ir", "Ir", "Ir", "Ir", "Ir", "Ir", "Ir", "Ir", "Ir", "Ir", "Zr", "Zr", "Zr", "Zr", "Zr", "Ir", "Ir", "Ir", "Ir", "Ir", "Ir", "Ir", "Ir", "Ir", "Ir", "Ir", "Ir", "Ir", "Ir", "Ir", "Zr", "Zr", "Zr", "Zr", "Zr", "Ir", "Ir", "Ir", "Ir", "Ir"], "cartesian_positions_angstrom": [[7.297, 1.862, -16.83], [8.187, 4.495, -16.821], [2.961, 6.224, -16.815], [2.085, 3.602, -16.806], [0.31, 7.125, -16.8], [1.192, 0.99, -16.792], [5.588, 5.317, -16.786], [6.428, 7.982, -16.775], [3.812, 0.116, -16.764], [4.672, 2.69, -16.755], [1.27, 5.38, -14.947], [8.137, 0.213, -14.908], [4.714, 6.982, -14.914], [6.433, 3.538, -14.886], [0.277, 2.807, -14.826], [2.811, 1.908, -14.805], [7.387, 6.226, -14.779], [2.087, 7.999, -14.771], [3.836, 4.434, -14.739], [5.422, 0.861, -14.54], [3.562, 8.662, -12.848], [8.25, 4.681, -12.801], [6.37, 7.8, -12.762], [0.418, 7.375, -12.715], [5.832, 5.186, -12.693], [1.849, 3.738, -12.688], [4.802, 2.68, -12.464], [3.336, 5.869, -12.368], [8.498, 1.937, -12.346], [2.444, 1.904, -11.171], [6.475, 5.252, -10.114], [2.33, 8.31, -10.031], [6.563, 8.161, -10.012], [2.118, 4.223, -9.935], [0.046, 8.698, -8.563], [8.605, 4.459, -8.551], [4.394, 4.471, -8.528], [4.436, 8.701, -8.45], [4.354, 6.56, -6.878], [4.411, 2.228, -7.014], [0.017, 6.574, -6.93], [-0.039, 2.203, -7.047], [6.555, 2.185, -5.408], [6.555, 6.555, -5.408], [2.185, 2.185, -5.408], [2.185, 6.555, -5.408], [6.555, 4.37, -3.863], [6.555, 0.0, -3.863], [2.185, 4.37, -3.863], [2.185, 0.0, -3.863], [0.0, 0.0, -2.318], [0.0, 4.37, -2.318], [4.37, 0.0, -2.318], [4.37, 4.37, -2.318], [0.0, 2.185, -0.772], [0.0, 6.555, -0.772], [4.37, 2.185, -0.772], [4.37, 6.555, -0.772], [2.185, 6.555, 0.772], [2.185, 2.185, 0.772], [6.555, 6.555, 0.772], [6.555, 2.185, 0.772], [2.185, 0.0, 2.318], [2.185, 4.37, 2.318], [6.555, 0.0, 2.318], [6.555, 4.37, 2.318], [4.37, 4.37, 3.863], [4.37, 0.0, 3.863], [0.0, 4.37, 3.863], [0.0, 0.0, 3.863], [4.37, 6.555, 5.408], [4.37, 2.185, 5.408], [0.0, 6.555, 5.408], [0.0, 2.185, 5.408], [6.578, 2.184, 6.906], [6.612, 6.528, 7.008], [2.159, 2.193, 6.904], [2.127, 6.577, 7.013], [6.913, 0.075, 8.467], [1.825, 4.29, 8.478], [2.038, 0.096, 8.516], [6.7, 4.28, 8.522], [4.5, 0.007, 9.464], [4.238, 4.37, 9.476], [4.302, 6.567, 10.932], [0.023, 6.535, 11.009], [4.387, 2.182, 11.086], [7.194, 0.97, 11.098], [7.588, 3.832, 11.115], [1.189, 0.511, 11.123], [1.59, 3.361, 11.113], [6.171, 3.008, 13.02], [2.609, 1.343, 13.021], [7.946, 8.314, 13.022], [0.838, 4.768, 13.034], [1.865, 7.358, 13.216], [6.926, 5.722, 13.226], [5.249, 0.319, 13.235], [3.532, 4.029, 13.24], [0.016, 2.173, 13.243], [4.398, 6.541, 13.408], [4.394, 2.172, 15.103], [0.918, 0.411, 15.111], [0.023, 6.543, 15.118], [7.869, 3.932, 15.115], [7.002, 1.283, 15.118], [1.78, 3.06, 15.119], [3.503, 8.33, 15.184], [5.281, 4.754, 15.187], [6.185, 7.432, 15.191], [2.603, 5.656, 15.193], [5.264, 0.437, 17.179], [1.759, 7.423, 17.186], [7.024, 5.667, 17.184], [3.516, 3.911, 17.18], [0.022, 2.174, 17.143], [7.9, 8.301, 17.147], [4.392, 6.542, 17.145], [0.882, 4.785, 17.148], [6.146, 3.033, 17.146], [2.636, 1.308, 17.146], [7.019, 1.299, 19.149], [3.522, 8.292, 19.158], [0.021, 6.546, 19.153], [5.264, 4.793, 19.149], [1.765, 3.05, 19.152], [6.144, 7.421, 19.15], [2.644, 5.668, 19.154], [7.885, 3.914, 19.152], [4.393, 2.173, 19.149], [0.903, 0.436, 19.153], [5.272, 0.435, 21.138], [1.764, 7.427, 21.128], [7.006, 5.67, 21.123], [3.52, 3.918, 21.133], [0.021, 2.173, 21.131], [7.881, 8.298, 21.158], [4.396, 6.538, 21.162], [0.894, 4.797, 21.16], [6.134, 3.045, 21.164], [2.654, 1.305, 21.169]]}, "structure_relaxed_in_r2scan": {"lattice_angstrom": [[8.74, 0.0, 0.0], [0.0, 8.74, 0.0], [0.566, 2.082, 39.964]], "species": ["Ir", "Ir", "Ir", "Ir", "Ir", "Ir", "Ir", "Ir", "Ir", "Ir", "Zr", "Zr", "Zr", "Zr", "Ir", "Zr", "Ir", "Ir", "Ir", "Ir", "Al", "Al", "Al", "Sb", "Ir", "Ir", "Sb", "Sb", "Sb", "Al", "Sb", "Sb", "Sb", "Sb", "Al", "Al", "Al", "Al", "Sb", "Sb", "Sb", "Sb", "Al", "Al", "Al", "Al", "Sb", "Sb", "Sb", "Sb", "Al", "Al", "Al", "Al", "Sb", "Sb", "Sb", "Sb", "Al", "Al", "Al", "Al", "Sb", "Sb", "Sb", "Sb", "Al", "Al", "Al", "Al", "Sb", "Sb", "Sb", "Sb", "Al", "Al", "Al", "Al", "Sb", "Sb", "Sb", "Sb", "Al", "Al", "Sb", "Sb", "Sb", "Al", "Al", "Al", "Al", "Ir", "Ir", "Ir", "Ir", "Zr", "Zr", "Zr", "Zr", "Zr", "Ir", "Ir", "Ir", "Ir", "Ir", "Ir", "Ir", "Ir", "Ir", "Ir", "Ir", "Zr", "Zr", "Zr", "Zr", "Zr", "Ir", "Ir", "Ir", "Ir", "Ir", "Ir", "Ir", "Ir", "Ir", "Ir", "Ir", "Ir", "Ir", "Ir", "Ir", "Zr", "Zr", "Zr", "Zr", "Zr", "Ir", "Ir", "Ir", "Ir", "Ir"], "cartesian_positions_angstrom": [[7.3, 1.838, -16.81], [8.201, 4.477, -16.818], [2.966, 6.21, -16.808], [2.086, 3.595, -16.802], [0.326, 7.107, -16.797], [1.192, 0.972, -16.777], [5.591, 5.302, -16.787], [6.439, 7.972, -16.768], [3.815, 0.099, -16.773], [4.689, 2.678, -16.762], [1.27, 5.357, -14.946], [8.157, 0.191, -14.9], [4.728, 6.992, -14.939], [6.458, 3.538, -14.89], [0.307, 2.791, -14.826], [2.844, 1.898, -14.855], [7.378, 6.208, -14.805], [2.083, 7.978, -14.757], [3.858, 4.436, -14.758], [5.469, 0.87, -14.555], [3.595, 8.693, -12.884], [8.23, 4.669, -12.8], [6.384, 7.771, -12.763], [0.409, 7.313, -12.716], [5.824, 5.211, -12.685], [1.862, 3.724, -12.687], [4.791, 2.667, -12.503], [3.332, 5.871, -12.461], [8.508, 1.973, -12.333], [2.439, 1.93, -11.112], [6.461, 5.249, -10.099], [2.325, 8.303, -10.028], [6.562, 8.143, -9.996], [2.124, 4.275, -9.931], [0.05, 8.71, -8.564], [8.605, 4.457, -8.563], [4.385, 4.475, -8.53], [4.427, 8.725, -8.448], [4.356, 6.571, -6.88], [4.407, 2.24, -6.995], [0.012, 6.575, -6.932], [-0.04, 2.206, -7.036], [6.555, 2.185, -5.408], [6.555, 6.555, -5.408], [2.185, 2.185, -5.408], [2.185, 6.555, -5.408], [6.555, 4.37, -3.863], [6.555, 0.0, -3.863], [2.185, 4.37, -3.863], [2.185, 0.0, -3.863], [0.0, 0.0, -2.318], [0.0, 4.37, -2.318], [4.37, 0.0, -2.318], [4.37, 4.37, -2.318], [0.0, 2.185, -0.772], [0.0, 6.555, -0.772], [4.37, 2.185, -0.772], [4.37, 6.555, -0.772], [2.185, 6.555, 0.772], [2.185, 2.185, 0.772], [6.555, 6.555, 0.772], [6.555, 2.185, 0.772], [2.185, 0.0, 2.318], [2.185, 4.37, 2.318], [6.555, 0.0, 2.318], [6.555, 4.37, 2.318], [4.37, 4.37, 3.863], [4.37, 0.0, 3.863], [0.0, 4.37, 3.863], [0.0, 0.0, 3.863], [4.37, 6.555, 5.408], [4.37, 2.185, 5.408], [0.0, 6.555, 5.408], [0.0, 2.185, 5.408], [6.574, 2.176, 6.912], [6.609, 6.535, 7.012], [2.167, 2.189, 6.91], [2.133, 6.568, 7.01], [6.908, 0.068, 8.479], [1.842, 4.293, 8.481], [2.037, 0.08, 8.512], [6.71, 4.284, 8.516], [4.494, 0.015, 9.464], [4.254, 4.339, 9.477], [4.385, 6.55, 10.945], [0.023, 6.544, 11.08], [4.388, 2.174, 11.107], [7.216, 0.977, 11.138], [7.574, 3.835, 11.132], [1.198, 0.513, 11.137], [1.552, 3.374, 11.14], [6.152, 3.023, 13.056], [2.625, 1.332, 13.053], [7.912, 8.301, 13.085], [0.867, 4.791, 13.089], [1.847, 7.4, 13.257], [6.928, 5.694, 13.248], [5.259, 0.331, 13.242], [3.517, 4.019, 13.24], [0.016, 2.176, 13.233], [4.387, 6.546, 13.404], [4.389, 2.175, 15.108], [0.904, 0.434, 15.126], [0.017, 6.547, 15.128], [7.873, 3.92, 15.125], [7.01, 1.294, 15.117], [1.768, 3.057, 15.117], [3.516, 8.338, 15.181], [5.261, 4.754, 15.177], [6.173, 7.438, 15.177], [2.607, 5.652, 15.179], [5.271, 0.445, 17.183], [1.758, 7.426, 17.183], [7.019, 5.666, 17.18], [3.508, 3.907, 17.182], [0.021, 2.175, 17.164], [7.898, 8.301, 17.163], [4.389, 6.546, 17.167], [0.878, 4.792, 17.163], [6.142, 3.043, 17.159], [2.637, 1.306, 17.163], [7.014, 1.301, 19.163], [3.523, 8.293, 19.16], [0.018, 6.546, 19.16], [5.259, 4.796, 19.154], [1.761, 3.052, 19.164], [6.141, 7.419, 19.156], [2.639, 5.67, 19.158], [7.882, 3.919, 19.159], [4.387, 2.175, 19.162], [0.898, 0.435, 19.165], [5.271, 0.429, 21.145], [1.769, 7.427, 21.13], [7.007, 5.666, 21.131], [3.519, 3.919, 21.138], [0.016, 2.174, 21.143], [7.887, 8.296, 21.166], [4.397, 6.536, 21.168], [0.891, 4.796, 21.165], [6.126, 3.043, 21.172], [2.654, 1.307, 21.172]]}}], "notes_on_the_results": {"notes": ["the search could add or remove atoms at the chemical potentials given, as if from a reservoir, and the interface energy includes what that gained; had the two crystals been their only source, with pure elements left over, the same cells would give 1.28 J/m², or less if those elements reacted in turn"]}, "run_times": ["structure search with the learned potential PET-MAD (141 atoms): 1,134 s on 16 vCPUs (AMD EPYC).", "r²SCAN relaxation in our DFT code (141 atoms): 131 s on 16 vCPUs (AMD EPYC).", "r²SCAN single point in our DFT code (141 atoms): 942 s on 16 vCPUs (AMD EPYC)."]}